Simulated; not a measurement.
{"formula": "Li2SnGeCl6", "space_group": "R3", "property": "band gap", "method": {"name": "HSE06, without phonons or spin–orbit coupling, but for the values that name the coupling", "program": "dft"}, "notes": ["HSE06's band edges were sought on its k-mesh, at points where the ground state's bands lie at or near their edges, and where its own levels pointed to a narrower gap. So a place that symmetry doesn't fix is usually taken from those bands, and is only rough.", "The change that spin–orbit coupling makes to the gap is from HSE06 made self-consistent with it.", "If this is a halide perovskite, its gap with the coupling is far too narrow: in our tests by 0.5 eV with germanium, and in static cubic cells by 1.1 to 2.1 with tin and 1.5 with lead.", "Coordinates of k are in the reciprocal axes of the conventional cell."], "structure": {"cell": {"a": 6.841, "c": 18}, "sites": [["Li", "3a", 0, 0, 0], ["Li", "3a", 0, 0, 0.4881], ["Sn", "3a", 0, 0, 0.1861], ["Ge", "3a", 0, 0, 0.672], ["Cl", "9b", 0.0138, 0.4221, 0.759], ["Cl", "9b", 0.0156, 0.5718, 0.2591]], "relaxed_in": "r²SCAN+rVV10", "starting_structure": "a calculated one from the Alexandria database"}, "values": {"band_gap_eV": 4.77, "gap_type": "indirect", "valence_top_at": "near k = (0.29, −0.14, 1.48)", "conduction_bottom_at": "zone-boundary point k = (0, 0.5, 1)", "least_direct_gap_eV": 4.81, "least_direct_gap_at": "zone-boundary point k = (0, 0.5, 1)", "band_gap_with_spin_orbit_eV": 4.73, "least_direct_gap_with_spin_orbit_eV": 4.78}, "ground_state": {"method": "r²SCAN+rVV10", "program": "dft", "energy_above_hull_meV_per_atom": 24, "band_gap_eV": 4.13, "band_gap_with_spin_orbit_eV": 4.1, "magnetic_order": "none"}, "notes_on_the_results": {"on_the_method": {"known_error": "In our tests on ten ionic halides to which it gave 4 to 6 eV, HSE06 was 1.1 to 2.6 eV narrower than the measured band gap."}}, "run_times": {"this_property": ["HSE06 single point with band energies, 2 runs (10 atoms): 12 s (16 k-points, bands at 1 k-point) and 20 s (25 k-points, bands at 4 k-points) on 16 vCPUs (Intel Xeon).", "HSE06+SOC single point with band energies (10 atoms, 16 k-points, bands at 1 k-point): 76 s on 16 vCPUs (Intel Xeon).", "Together these used 29 vCPU-minutes."]}}